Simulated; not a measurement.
{"formula": "CsRbFeCl4", "space_group": "P-1", "property": "effective masses", "method": {"name": "r²SCAN+U+rVV10 without spin–orbit coupling or phonons, as the bare bands' conductivity masses, averaged over each edge's carriers at 300 K", "program": "The DFT code and BoltzTraP2 26.3.1"}, "notes": ["A carrier's mass is the harmonic mean over directions.", "The distance to the next band is the least at one k-point, among the states within 0.1 eV of the edge.", "The moments are held in their order, which a real crystal may have lost at 300 K. Another order, even of nearly the same energy, can halve or double a heavy mass.", "Values are capped at 50 mₑ. A heavier mass is only rough, and the interpolation's noise can make it far too light.", "These masses can depend strongly on the U, and with the same U two codes differed by a quarter in one of our tests. Real carriers in such a crystal may hop as small polarons, which are left out.", "The remaining notes are on the crystal's structure and ground state.", "In our tests on five chlorides and bromides, the gap in r²SCAN with a U was up to 1.5 eV too narrow.", "r²SCAN+U+rVV10 can choose the wrong magnetic order, or give one to a crystal that really has none.", "With a U, an order of the d orbitals can distort a crystal far more than it really does."], "caution": "Some of these results are doubtful; see the notes after them.", "values": {"electron_mass_mₑ": "over 50", "electron_masses_by_direction_mₑ": {"at 6° from [011]": "over 50", "at 9° from a": "over 50", "at 22° from [01−1]": "over 50"}, "electron_density_of_states_mass_mₑ": 24, "effective_density_of_conduction_states_at_300_K_per_cm3": 3e+21, "distance_to_the_next_conduction_band_of_its_spin_eV": 0.0, "hole_mass_mₑ": 28, "hole_masses_by_direction_mₑ": {"along a": 10, "at 25° from the normal to the ac plane": "over 50", "at 18° from [01−1]": "over 50"}, "hole_density_of_states_mass_mₑ": 11, "effective_density_of_valence_states_at_300_K_per_cm3": 8.9e+20, "distance_to_the_next_valence_band_of_its_spin_eV": 0.0}, "structure": {"cell": {"a": 6.533, "b": 7.194, "c": 9.599, "alpha": 90.45, "beta": 106.15, "gamma": 90.38}, "sites": [["Cs", "2i", 0.2447, 0.2509, 0.1009], ["Rb", "2i", 0.1702, 0.7551, 0.4749], ["Fe", "2i", 0.3927, 0.2546, 0.7242], ["Cl", "2i", 0.2214, 0.512, 0.7756], ["Cl", "2i", 0.2301, 0.9913, 0.7806], ["Cl", "2i", 0.2523, 0.7538, 0.1558], ["Cl", "2i", 0.3139, 0.2526, 0.4701]], "relaxed_in": "r²SCAN+U+rVV10 (U = 2.5 eV on Fe)", "starting_structure": "a calculated one from the Alexandria database"}, "ground_state": {"method": "r²SCAN+U+rVV10", "program": "dft", "energy_above_hull_meV_per_atom": 31, "magnetic_order": "antiferromagnetic"}, "notes_on_the_results": {"notes": ["Electrons: 410 mₑ at 6° from [011], 1000 at 9° from a and 1800 at 22° from [01−1], with a harmonic mean of 750. Their density-of-states mass, with all bands and valleys, is 24.2 mₑ. At the edge's own wavevector, the next band of its spin lies 0.02 eV higher. Among the states within 0.1 eV of the edge, that vertical distance falls to zero.", "Holes: 10.0 mₑ along a, 230 at 25° from the normal to the ac plane and 720 at 18° from [01−1], with a harmonic mean of 28.4. Their density-of-states mass, with all bands and valleys, is 10.8 mₑ. At the edge's own wavevector, the next band of its spin lies 0.05 eV lower. Among the states within 0.1 eV of the edge, that vertical distance falls to zero.", "The magnetic cell is twice as large as the crystal's primitive cell. That folds the bands, so the next band can be the same one, brought from another wavevector.", "The remaining notes are on the crystal's structure and ground state.", "The crystal's relaxation began in space group P2_1/m with 14 atoms in the primitive cell, and didn't keep that symmetry."], "on_the_method": {"known_error": "We have no test on magnets or on bands as narrow as its electrons' and holes', whose masses depend strongly on the functional and the U, and whose real carriers often hop as small polarons."}}, "run_times": {"this_property": ["r²SCAN+U+rVV10 single point with band energies, 4 runs (28 atoms, 48 k-points, spin-polarised): from 51 s (bands at 38 k-points) to 5.5 min (bands at 320 k-points) on 16 vCPUs, summing to 12 min.", "BoltzTraP2, band interpolation and Boltzmann transport (28 atoms, 16 bands, 72 irreducible k-points): 3 s on 4 vCPUs (AMD EPYC).", "Together these used 3.2 vCPU-hours."]}}